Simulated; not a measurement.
{"formula": "CoMnAlO4", "space_group": "P4_122", "property": "altermagnetism and spin splitting", "method": {"name": "r²SCAN+U (U = 2.3 eV on Co and 1.7 eV on Mn)", "program": "dft", "known_error": "Its classing of a given order agreed with a second analysis for all 137 antiferromagnets in our tests, so it is as sure as the calculated order and structure."}, "notes": ["In the calculated order, spins are opposed in half of the Mn–Mn pairs at 3.51 Å and in all at 3.59 Å. The real crystal's pattern can be another.", "The remaining notes are on the crystal's structure and ground state.", "In our tests on oxides, the gap in r²SCAN with a U missed measured ones by 0.5 eV on average, and was about as often too wide as too narrow.", "r²SCAN+U can choose the wrong magnetic order, or give one to a crystal that really has none."], "structure": {"cell": {"a": 5.792, "c": 8.208}, "sites": [["Co", "4a", 0, 0.2539, 0], ["Mn", "4c", 0.2453, 0.2453, 0.375], ["Al", "4b", 0.5, 0.2532, 0], ["O", "8d", 0.0365, 0.2535, 0.7654], ["O", "8d", 0.254, 0.4727, 0.9829]], "relaxed_in": "r²SCAN+U (U = 2.3 eV on Co and 1.7 eV on Mn)", "starting_structure": "a calculated one from the Open Quantum Materials Database"}, "values": {"is_altermagnet": false, "largest_spin_moment_within_a_sphere_μB": 3.96, "best_other_order_less_best_altermagnet_meV_per_magnetic_atom": -11}, "ground_state": {"method": "r²SCAN+U", "program": "dft", "energy_above_hull_meV_per_atom": 68, "magnetic_order": "antiferromagnetic"}, "notes_on_the_results": {"notes": ["It isn't an altermagnet, since a translation takes one spin's atoms to the other's, which makes the two spins' bands the same at every k-point. Of the orders that were searched, the best altermagnet lies 11 meV per Mn higher."]}}